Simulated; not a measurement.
{"material": "amorphous Ni₅₅P₂₃Ta₁₇W₅", "nominal_atomic_percent": {"Ni": 55.0, "P": 23.0, "Ta": 17.0, "W": 5.0}, "how_its_cells_were_made": "The learned potential PET-MAD-S 1.6 cooled 6 melts of about 100 atoms (starting temperature 2000 to 2200 K) at 22 to 24 K/ps, with its pressure corrected to DFT's, to 45% of their starting temperature, and then to 300 K in a few ps. VASP, in r²SCAN at one k-point, without spin, then relaxed each glass's atoms and volume at 0 K. So fast a quench leaves more disorder than a real glass has, and the composition may really crystallise or unmix.", "cell": "Number 6 of 6. One cell's values scatter about the glass's.", "atoms_in_the_cell": {"Ni": 55, "P": 23, "Ta": 17, "W": 5}, "structure": {"method": "A learned potential's quench, relaxed in r²SCAN by VASP.", "cubic_cell_side_angstrom": 10.737, "positions_angstrom": {"Ni": [[7.54, 6.93, 0.16], [2.34, 5.73, 0.58], [1.95, 9.21, 4.47], [8.63, 7.17, 2.51], [2.17, 3.37, 5.69], [6.03, 9.01, 10.52], [5.75, 4.94, 10.43], [4.85, 5.74, 7.09], [4.01, 1.33, 0.88], [10.21, 1.28, 4.71], [9.07, 0.98, 0.93], [10.49, 5.88, 1.29], [9.97, 3.72, 4.89], [8.04, 2.29, 5.4], [9.88, 3.76, 8.81], [1.18, 8.33, 8.74], [3.25, 7.07, 5.23], [6.64, 4.22, 6.33], [8.56, 6.04, 6.2], [4.3, 1.83, 5.09], [0.48, 7.66, 2.97], [1.31, 3.65, 10.07], [5.27, 4.9, 2.15], [8.39, 10.6, 5.09], [9.85, 6.13, 4.26], [8.12, 9.38, 1.17], [3.44, 9.68, 8.48], [5.02, 2.42, 2.78], [1.3, 7.89, 0.48], [4.7, 7.05, 0.8], [7.76, 4.68, 1.34], [10.16, 9.99, 8.56], [5.93, 10.48, 4.94], [5.24, 6.72, 3.77], [1.24, 3.94, 1.77], [1.4, 0.23, 7.65], [1.76, 0.97, 5.37], [9.44, 7.93, 9.61], [3.62, 3.63, 0.59], [3.67, 10.21, 5.94], [7.11, 2.24, 7.79], [10.73, 9.9, 5.97], [2.59, 2.59, 3.3], [9.9, 3.41, 0.63], [4.28, 3.3, 7.27], [5.14, 0.59, 7.53], [1.13, 2.64, 7.75], [0.41, 5.96, 9.49], [0.75, 7.36, 5.8], [10.52, 9.96, 0.3], [1.55, 9.7, 2.13], [5.24, 2.43, 9.64], [10.48, 2.3, 2.67], [3.16, 7.31, 7.75], [5.29, 6.98, 9.12]], "P": [[8.75, 3.81, 6.86], [7.2, 8.08, 8.98], [6.35, 6.36, 5.73], [2.03, 8.97, 6.71], [9.11, 5.24, 10.34], [5.04, 0.1, 9.63], [9.77, 4.38, 2.77], [9.94, 8.03, 1.06], [3.09, 7.34, 9.94], [9.83, 8.32, 4.67], [4.54, 8.74, 4.53], [7.16, 0.22, 6.82], [6.59, 6.67, 2.07], [5.94, 4.14, 8.45], [2.74, 5.36, 6.52], [10.23, 7.04, 7.73], [5.97, 3.17, 0.99], [1.2, 0.79, 3.36], [3.13, 4.77, 2.44], [6.18, 2.83, 4.53], [7.38, 10.59, 3.11], [1.52, 10.29, 9.8], [3.12, 1.52, 6.92]], "Ta": [[2.85, 1.68, 9.39], [3.54, 9.56, 0.5], [2.95, 7.54, 2.67], [7.47, 4.99, 3.91], [6.37, 0.66, 0.99], [3.68, 0.09, 3.14], [1.4, 5.24, 4.13], [4.32, 4.5, 4.66], [0.34, 4.88, 6.91], [7.33, 8.21, 4.49], [8.6, 8.78, 7.01], [7.87, 2.73, 10.15], [7.81, 10.66, 9.3], [3.3, 4.85, 9.12], [9.88, 10.1, 2.93], [5.54, 8.53, 6.98], [9.64, 1.31, 7.18]], "W": [[1.42, 1.36, 0.97], [7.99, 2.42, 2.78], [10.58, 1.5, 9.7], [7.72, 5.74, 8.51], [5.62, 9.0, 2.33]]}}, "density": {"method": "The volume that VASP's r²SCAN gave after the learned potential's quench.", "known_error": "Against 31 measured amorphous metals it was 3% high on average, and its root-mean-square error in a change was 9%.", "g_per_cm3": 10.6}, "resistivity": {"method": "Calculated by the Kubo–Greenwood formula, in r²SCAN without spin, by our plane-wave PAW DFT code, at 500 eV on a shifted 3×3×3 mesh. The formula's delta function is broadened to a half-width of 0.1 eV at 1/e of its height. The conductivity is averaged over the axes. The structure is VASP's relaxed one, with no thermal motion, so the temperature enters only by the Fermi function. Spin–orbit coupling, localisation beyond the cell, and a real sample's impurities, voids and surfaces are left out.", "known_error": "It narrowly missed our bar on 93 measured amorphous metals with under 40% of Mn, Fe and Co. It was about 10% low on average, and the root-mean-square error of the logarithm was 26% (32% among films), against 53% for one constant. By a split made afterwards, the 71 that are based on transition metals give 21% against 28%, with 83% of clearly different pairs in the right order, where our bar is 85%. All ten that measure over 300 µΩ cm came out at 0.4 to 0.7 of that. Only one of the 93 held nitrogen, and none was a boride or phosphide of an early transition metal.", "at_300_k_microohm_cm": 184.0, "at_other_broadenings_microohm_cm": {"0.05 eV": 191.0, "0.2 eV": 183.0, "0.4 eV": 177.0}, "notes_on_the_results": {"cautions": ["Among the checked alloys that were calculated at 100 to 200 µΩ cm, one constant did as well as this method (22%), so a small difference from another such alloy may not be real."]}}, "density_of_states": {"method": "Our sums over the same levels, in r²SCAN without spin, by our plane-wave PAW DFT code, each broadened by exp(−x²/s²) with s = 0.15 eV, and counting both spins.", "known_error": "It wasn't checked against measurements. A measured Sommerfeld coefficient is larger than the bare one, by the electrons' coupling to vibrations and spins.", "at_the_fermi_level_per_ev_and_atom": 0.61}, "run_times": ["r²SCAN ground state and Kubo–Greenwood sums in our DFT code (100 atoms): 243 s on 16 vCPUs (AMD EPYC)."]}